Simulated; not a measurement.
{"formula": "YCoSb", "space_group": "Pnma", "property": "relaxed structure and formation energy", "method": {"name": "r²SCAN", "program": "dft", "known_error": "On magnetic metals in our tests, it missed measured formation enthalpies by 0.08 eV per atom and volumes by 2% on average. Its competing phases and elements may have used any of our builds. Put on one zero, their energies agreed within 0.13 meV per atom in nine of ten, but about one magnetic run in fifty ended in another state."}, "notes": ["A learned potential took the relaxation's first steps, and DFT finished it. No distortion of lower symmetry was looked for, except any that an order of spins or orbitals brings, so the crystal may be unstable against one.", "The values with spin–orbit coupling rest on a further run, with no atom moved and the spins started along c. All the others leave it out.", "The hull is built from a list of measured and predicted phases of these elements, in the same method. Most of those were relaxed by a learned potential and then loosely by DFT, which in a few left the potential's cell as it was.", "In our tests the cohesive energies of 22 transition metals missed by 0.4 eV per atom on average, and a compound carries its elements' errors in proportion.", "The states at the Fermi level are averaged over about 0.1 eV.", "The formation energy is relative to hcp Y (ferromagnetic in r²SCAN, unlike the real metal; the moments lower that metal by about 40 meV per Y atom), ferromagnetic fcc Co (lower in r²SCAN than its usual form) and rhombohedral Sb.", "Our list of phases has no other structure of this formula, so none was compared.", "r²SCAN puts the magnetic metals Cr, Fe and Co too low in energy beside many of their compounds, so one that has been made can seem unstable, most of all where that element is among its competing phases. In our tests, the formation energies of CoSb, Co₂P, Zr₂Co, HfCo₂, FeGe, FeSi and Cr₃Si lay about 0.1 to 0.2 eV per atom above measured ones, but those of Pt's alloys with Cr or Fe (CrPt₃, FePt, FePt₃ and Fe₃Pt) lay about as far below.", "r²SCAN can give a metal moments that are too large, or that the real one lacks, and can choose the wrong order."], "structure": {"cell": {"a": 7.25, "b": 4.486, "c": 7.463}, "sites": [["Y", "4c", 0.0151, 0.25, 0.2046], ["Co", "4c", 0.3447, 0.25, 0.9392], ["Sb", "4c", 0.2126, 0.25, 0.6034]], "relaxed_in": "r²SCAN", "before_relaxation": {"source": "a calculated one from the Alexandria database", "space_group": "Pnma", "cell": {"a": 7.138, "b": 4.427, "c": 7.585}, "sites": [["Y", "4c", 0.014, 0.25, 0.2003], ["Co", "4c", 0.3125, 0.25, 0.9175], ["Sb", "4c", 0.1923, 0.25, 0.591]]}}, "values": {"formation_energy_eV_per_atom": -0.698, "energy_above_hull_meV_per_atom": 235, "cohesive_energy_eV_per_atom": 4.5, "band_gap_eV": 0.0, "states_at_fermi_level_per_eV_per_atom": 0.1, "unenhanced_sommerfeld_coefficient_mJ_per_K2_per_mol_of_atoms": 0.24, "density_g_per_cm3": 7.38, "volume_Å3_per_atom": 20.23, "magnetic_order": "ferromagnetic", "kind_of_order_is_decided_in_this_method": true, "net_moment_μB_per_formula_unit": 0.99, "formation_energy_with_spin_orbit_eV_per_atom": -0.697, "band_gap_with_spin_orbit_eV": 0.0, "states_at_fermi_level_with_spin_orbit_per_eV_per_atom": 0.11, "dimensions_of_bonding": 3, "is_polar": false, "nearest_neighbours_Å": {"Co–Sb": 2.59, "Y–Co": 2.93}, "neighbours": {"Y": "6 Co (4 at 2.93 to 3.10 and 2 at 3.60 Å), 6 Sb at 3.08 to 3.30 Å and 4 Y (2 at 3.69 and 2 at 3.80 Å)", "Co": "4 Sb (2 at 2.59, 1 at 2.68 and 1 at 2.69 Å), 6 Y (4 at 2.93 to 3.10 and 2 at 3.60 Å) and 2 Co at 3.31 Å", "Sb": "4 Co (2 at 2.59, 1 at 2.68 and 1 at 2.69 Å) and 6 Y at 3.08 to 3.30 Å"}, "lowest_mixture_of_other_formulas": [{"formula": "YSb", "space_group": "Fm-3m", "share_of_atoms": 0.667, "formation_energy_eV_per_atom": -1.399, "structure_is_from": "the Materials Project"}, {"formula": "Co", "share_of_atoms": 0.333}], "energy_above_that_mixture_meV_per_atom": 235}, "notes_on_the_results": {"notes": ["It has no gap, as the valence and conduction bands overlap, by at least 0.53 eV.", "With spin–orbit coupling it has no gap, as the valence and conduction bands, of both spins together, overlap by at least 0.41 eV. Without it there is none, as they overlap by at least 0.42 eV. The two overlaps come from different k-points, so a change in them needn't all be the coupling's."]}, "run_times": {"relaxation_and_ground_state": ["The learned potential PET-OMat, first guess at the structure, which DFT may not use (12 atoms): 13 s on 4 vCPUs (AMD EPYC).", "r²SCAN single point, 2 runs (12 atoms): 17 s (180 k-points, light settings) and 29 s (54 k-points, spin-polarised) on 4 vCPUs (Intel Xeon).", "r²SCAN single point, 18 runs (spin-polarised): from 11 s (12 atoms, 210 k-points, light settings) to 89 s (48 atoms, 54 k-points, light settings) on 16 vCPUs (Intel Xeon), summing to 11 min.", "r²SCAN relaxation, 2 runs (spin-polarised): 33 s (12 atoms, 160 k-points, 7 steps) and 63 s (24 atoms, 80 k-points, 4 steps) on 16 vCPUs (Intel Xeon).", "r²SCAN single point with band energies, 2 runs (12 atoms, 400 k-points, spin-polarised): 30 s (bands at 32 k-points) and 46 s (bands at 190 k-points) on 16 vCPUs (Intel Xeon).", "r²SCAN single point with density of states (12 atoms, 108 k-points, 864-point k-mesh for the density of states, spin-polarised): 22 s on 16 vCPUs (Intel Xeon).", "r²SCAN+SOC single point with density of states (12 atoms, 108 k-points, 864-point k-mesh for the density of states): 2.0 min on 16 vCPUs (Intel Xeon).", "r²SCAN+SOC single point with band energies (12 atoms, 108 k-points, bands at 19 k-points): 55 s on 16 vCPUs (Intel Xeon).", "Together these used 4.6 vCPU-hours."]}}